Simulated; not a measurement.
{"formula": "LaBi3Mn8O20", "space_group": "Pm", "property": "electric field gradients and quadrupole couplings", "method": {"name": "r²SCAN+U (U = 1.7 eV on Mn)", "program": "dft", "known_error": "In our tests on 74 crystals, none a known magnet or with a U, 83 quadrupole couplings lay typically 10% from the measured ones, but small ones can be far off, and in four salts with nearly degenerate d orbitals Fe's Mössbauer splittings were mostly 1.6 to 3 times too large."}, "notes": ["The gradients are for atoms at rest. Vzz is the tensor's principal value of largest size. A coupling is the size of eQVzz/h, for the isotope's tabulated quadrupole moment Q (Stone, IAEA, INDC(NDS)-0833, 2021, and for Bi arXiv:2503.19488). A site's number counts its element's sites in the structure's order. The gradients are calculated with harder PAW data than usual, which can change the gradients at elements other than Bi by about a tenth.", "Spin–orbit coupling is left out, which can move the gradients at and beside Bi. In our tests it moved some heavy elements' by next to nothing, and Bi's in Bi₂Se₃ by over half.", "The gradients are those of the magnetic state, whose order, uneven filling of the orbitals or slight distortion can give a site a gradient or an asymmetry that the structure's symmetry forbids. Where it makes a site's atoms differ, the largest is given. An NQR line leaves out the hyperfine field of that order, which would split it.", "The remaining notes are on the crystal's structure and ground state.", "In our tests on oxides, the gap in r²SCAN with a U missed measured ones by 0.5 eV on average, and was about as often too wide as too narrow.", "r²SCAN+U can choose the wrong magnetic order, or give one to a crystal that really has none."], "caution": "Some of these results are doubtful; see the notes after them.", "values": {"sites": {"La": {"Vzz_1e21_V_per_m2": 11.2, "asymmetry": 0.2, "isotope": "139La", "quadrupole_coupling_size_MHz": 55.7, "highest_NQR_line_MHz": 11.9}, "Bi1": {"Vzz_1e21_V_per_m2": -13.5, "asymmetry": 0.58, "Vzz_axis": "at 40° to its shortest bond (to O)", "isotope": "209Bi", "quadrupole_coupling_size_MHz": 137, "highest_NQR_line_MHz": 22.3}, "Bi2": {"Vzz_1e21_V_per_m2": -6.41, "asymmetry": 0.82, "Vzz_axis": "at 38° to its shortest bond (to O)", "isotope": "209Bi", "quadrupole_coupling_size_MHz": 65.4, "highest_NQR_line_MHz": 10.3}, "Bi3": {"Vzz_1e21_V_per_m2": -17.9, "asymmetry": 0.11, "Vzz_axis": "at 40° to its shortest bond (to O)", "isotope": "209Bi", "quadrupole_coupling_size_MHz": 183, "highest_NQR_line_MHz": 30.5}, "Mn1": {"Vzz_1e21_V_per_m2": 1.24, "asymmetry": 0.92, "isotope": "55Mn", "quadrupole_coupling_size_MHz": 9.91, "highest_NQR_line_MHz": 2.66}, "Mn2": {"Vzz_1e21_V_per_m2": -0.99, "asymmetry": 0.18, "isotope": "55Mn", "quadrupole_coupling_size_MHz": 7.93, "highest_NQR_line_MHz": 2.36}, "Mn3": {"Vzz_1e21_V_per_m2": 1.16, "asymmetry": 0.65, "isotope": "55Mn", "quadrupole_coupling_size_MHz": 9.28, "highest_NQR_line_MHz": 2.6}, "Mn4": {"Vzz_1e21_V_per_m2": -1.26, "asymmetry": 0.02, "isotope": "55Mn", "quadrupole_coupling_size_MHz": 10.0, "highest_NQR_line_MHz": 3.01}, "Mn5": {"Vzz_1e21_V_per_m2": 1.72, "asymmetry": 0.33, "isotope": "55Mn", "quadrupole_coupling_size_MHz": 13.7, "highest_NQR_line_MHz": 4.04}, "Mn6": {"Vzz_1e21_V_per_m2": 1.57, "asymmetry": 0.12, "isotope": "55Mn", "quadrupole_coupling_size_MHz": 12.5, "highest_NQR_line_MHz": 3.74}, "O1": {"Vzz_1e21_V_per_m2": -4.29, "asymmetry": 0.97, "isotope": "17O", "quadrupole_coupling_size_MHz": 2.66, "highest_NQR_line_MHz": 0.706}, "O2": {"Vzz_1e21_V_per_m2": -4.72, "asymmetry": 0.66, "isotope": "17O", "quadrupole_coupling_size_MHz": 2.92, "highest_NQR_line_MHz": 0.818}, "O3": {"Vzz_1e21_V_per_m2": 2.83, "asymmetry": 0.3, "isotope": "17O", "quadrupole_coupling_size_MHz": 1.75, "highest_NQR_line_MHz": 0.517}, "O4": {"Vzz_1e21_V_per_m2": 2.74, "asymmetry": 0.49, "isotope": "17O", "quadrupole_coupling_size_MHz": 1.69, "highest_NQR_line_MHz": 0.487}, "O5": {"Vzz_1e21_V_per_m2": -10.8, "asymmetry": 0.03, "isotope": "17O", "quadrupole_coupling_size_MHz": 6.66, "highest_NQR_line_MHz": 2.0}, "O6": {"Vzz_1e21_V_per_m2": -9.53, "asymmetry": 0.06, "isotope": "17O", "quadrupole_coupling_size_MHz": 5.9, "highest_NQR_line_MHz": 1.77}, "O7": {"Vzz_1e21_V_per_m2": -10.9, "asymmetry": 0.03, "isotope": "17O", "quadrupole_coupling_size_MHz": 6.76, "highest_NQR_line_MHz": 2.03}, "O8": {"Vzz_1e21_V_per_m2": -9.46, "asymmetry": 0.06, "isotope": "17O", "quadrupole_coupling_size_MHz": 5.85, "highest_NQR_line_MHz": 1.75}, "O9": {"Vzz_1e21_V_per_m2": 6.36, "asymmetry": 0.32, "isotope": "17O", "quadrupole_coupling_size_MHz": 3.94, "highest_NQR_line_MHz": 1.16}, "O10": {"Vzz_1e21_V_per_m2": -3.01, "asymmetry": 0.26, "isotope": "17O", "quadrupole_coupling_size_MHz": 1.86, "highest_NQR_line_MHz": 0.551}, "O11": {"Vzz_1e21_V_per_m2": -6.46, "asymmetry": 0.36, "isotope": "17O", "quadrupole_coupling_size_MHz": 4.0, "highest_NQR_line_MHz": 1.17}, "O12": {"Vzz_1e21_V_per_m2": -6.18, "asymmetry": 0.66, "isotope": "17O", "quadrupole_coupling_size_MHz": 3.82, "highest_NQR_line_MHz": 1.07}, "O13": {"Vzz_1e21_V_per_m2": -3.91, "asymmetry": 0.39, "isotope": "17O", "quadrupole_coupling_size_MHz": 2.42, "highest_NQR_line_MHz": 0.706}, "O14": {"Vzz_1e21_V_per_m2": -6.67, "asymmetry": 0.47, "isotope": "17O", "quadrupole_coupling_size_MHz": 4.13, "highest_NQR_line_MHz": 1.19}}}, "structure": {"cell": {"a": 7.589, "b": 5.768, "c": 8.6, "beta": 90.13}, "sites": [["La", "1a", -0.0027, 0, -0.0003], ["Bi", "1a", 0.1985, 0, 0.502], ["Bi", "1a", 0.5063, 0, 0.1677], ["Bi", "1a", 0.6927, 0, 0.6623], ["Mn", "1b", 0.2694, 0.5, 0.1812], ["Mn", "1b", 0.4495, 0.5, 0.4821], ["Mn", "1b", 0.7613, 0.5, 0.9817], ["Mn", "1b", 0.9474, 0.5, 0.6824], ["Mn", "2c", 0.3573, 0.2589, 0.8337], ["Mn", "2c", 0.8572, 0.2595, 0.3335], ["O", "1a", 0.0095, 0, 0.2807], ["O", "1a", 0.2052, 0, 0.7756], ["O", "1a", 0.5122, 0, 0.8872], ["O", "1a", 0.7021, 0, 0.3877], ["O", "1b", 0.0042, 0.5, 0.2613], ["O", "1b", 0.2123, 0.5, 0.7641], ["O", "1b", 0.5057, 0.5, 0.9012], ["O", "1b", 0.7138, 0.5, 0.4037], ["O", "2c", 0.2549, 0.2525, 0.0347], ["O", "2c", 0.3588, 0.2838, 0.3325], ["O", "2c", 0.4671, 0.2526, 0.6314], ["O", "2c", 0.7487, 0.2503, 0.1308], ["O", "2c", 0.8535, 0.2851, 0.8315], ["O", "2c", 0.9692, 0.2536, 0.5332]], "relaxed_in": "r²SCAN+U (U = 1.7 eV on Mn)", "starting_structure": "a calculated one from the Materials Project"}, "ground_state": {"method": "r²SCAN+U", "program": "dft", "energy_above_hull_meV_per_atom": 0, "magnetic_order": "antiferromagnetic"}, "notes_on_the_results": {"notes": ["By Löwdin's projections, Bi1's p orbital along the axis of Vzz holds 0.54 electrons, and the two across it 0.51 each on average; Bi2's p orbital along the axis of Vzz holds 0.51 electrons, and the two across it 0.51 each on average; Bi3's p orbital along the axis of Vzz holds 0.55 electrons, and the two across it 0.51 each on average. These counts move charge from anions to cations, so they compare only between sites with like neighbours, and to about 0.03 electron. In our tests an imbalance of under 0.2 electron followed the gradient poorly.", "Where the asymmetry is near 1, Vzz's sign and axis say little.", "The remaining notes are on the crystal's structure and ground state.", "The electrons with a U may settle in several states, and this is the lowest that a search found in this cell."]}, "run_times": {"this_property": ["r²SCAN+U single point with electric field gradients (64 atoms, 64 k-points, spin-polarised, 800 eV cutoff): 9.8 min on 32 vCPUs (AMD EPYC).", "r²SCAN+U single point (64 atoms, 64 k-points, spin-polarised): 11 min on 16 vCPUs (AMD EPYC).", "Together these used 8.2 vCPU-hours."]}}